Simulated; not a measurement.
{"formula": "Sr4CoO6", "space_group": "R-3c", "property": "Bader charges", "method": {"name": "r²SCAN+U (U = 2.3 eV on Co), with Bader's analysis of the density", "program": "our DFT code", "known_error": "In our tests on over 100 crystals, our DFT code's and VASP's mean charges of an element differed by 0.01 e in the median, and by about 0.3 e at most, in perchlorates, where our DFT code's match a calculation with all the electrons."}, "notes": ["Sites are numbered by element in the order of the structure's list, and are given only where an element's atoms differ by 0.05 e or more.", "A Bader charge is not an oxidation state: in a salt it's usually smaller, and in an alloy it also counts how the atoms share the space.", "Our own script averages the atoms' charges, and gives any maximum of the density on a bond between two like atoms of a non-metal or metalloid to those atoms.", "The remaining notes are on the crystal's structure and ground state.", "In our tests on oxides, the gap in r²SCAN with a U missed measured ones by 0.5 eV on average, and was about as often too wide as too narrow.", "r²SCAN+U can choose the wrong magnetic order, or give one to a crystal that really has none."], "caution": "The crystal's structure or ground state is in some doubt; see the notes after the results.", "structure": {"cell": {"a": 9.593, "c": 11.82}, "sites": [["Sr", "6a", 0, 0, 0.25], ["Sr", "18e", 0.3703, 0, 0.25], ["Co", "6b", 0, 0, 0], ["O", "36f", 0.0244, 0.1777, 0.4048]], "relaxed_in": "r²SCAN+U (U = 2.3 eV on Co)", "starting_structure": "a guess, made by putting other elements into another crystal's structure, and relaxing or resizing it with learned potentials"}, "values": {"mean_charges_e": {"Sr": 1.56, "Co": 1.57, "O": -1.3}, "charges_of_unlike_sites_e": {"Sr1": 1.51, "Sr2": 1.58}, "mean_basin_volumes_Å3": {"Sr": 16.4, "Co": 7.1, "O": 14.0}}, "ground_state": {"method": "r²SCAN+U", "program": "our DFT code", "energy_above_hull_meV_per_atom": 20, "magnetic_order": "ferromagnetic", "kind_of_order_is_decided_in_this_method": false}, "notes_on_the_results": {"notes": ["The remaining notes are on the crystal's structure and ground state.", "The magnetic order is undecided, since the lowest states are too close to rank with confidence.", "The gap depends on the order: in r²SCAN+U and on the same k-points, another state, with opposed spins and no net moment, has a gap that is 0.12 eV wider."]}, "run_times": {"this_property": ["Our DFT code, r²SCAN+U single point with Bader charges (22 atoms, 128 k-points, spin-polarised): 49 s on 16 vCPUs (AMD EPYC)."]}}